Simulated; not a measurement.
{"formula": "Yb6NpO12", "space_group": "R-3", "property": "relaxed structure and formation energy", "method": {"name": "r²SCAN+U (U = 1 eV on Np)", "program": "dft", "known_error": "On 18 oxides and halides of Np and Pu in our tests, each left out of the fit of its elements' energies, it missed measured formation enthalpies by 0.04 eV per atom on average, but, partly against estimated enthalpies, it put some halides 0.05 to 0.27 too low."}, "notes": ["A learned potential took the relaxation's first steps, and DFT finished it. No distortion of lower symmetry was looked for, except any that an order of spins or orbitals brings, so the crystal may be unstable against one.", "The values with spin–orbit coupling rest on a further run, with no atom moved and the spins started along c. All the others leave it out.", "The hull is built from a list of measured and predicted phases of these elements, in the same method. Most of those were relaxed by a learned potential and then loosely by DFT, which in a few left the potential's cell as it was.", "The energies of the metals with a U, and of O₂, F₂ and Cl₂, each have a shift that is fitted to measured formation enthalpies.", "A label such as O1 counts that element's sites, in the structure's order.", "The formation energy is relative to fcc Yb, Np's fitted energy and O₂'s fitted energy.", "Our list of phases has no other structure of this formula, so none was compared.", "r²SCAN binds trivalent Yb too weakly, by about 0.6 eV for each Yb atom beyond its usual error, and divalent YbCl₂ by 0.4, in our tests against measurement. It also puts Yb's filled 4f levels too high, which narrows the gap of a compound of divalent Yb or closes it.", "The moments on neptunium are the spins alone, without the orbital moment, which opposes the spin and is usually as large or larger. The real moments on neptunium, and their order, may be quite different, or they may vanish.", "Neptunium has no stable isotope, so this crystal is radioactive.", "The formation energy isn't corrected for spin–orbit coupling.", "Beside the open 4f shell of trivalent Ce, Eu or Yb, the gap in r²SCAN+U usually opens at the 4f levels, and was 4 to 8 times too narrow in our tests on five oxides.", "With spin–orbit coupling a gap in r²SCAN+U is usually too narrow, so it needn't be nearer the real one than the gap without.", "r²SCAN+U can choose the wrong magnetic order, or give one to a crystal that really has none."], "caution": "Some of these results are doubtful; see the notes after them.", "structure": {"cell": {"a": 9.761, "c": 9.228}, "sites": [["Yb", "18f", 0.0387, 0.2517, 0.6428], ["Np", "3a", 0, 0, 0], ["O", "18f", 0.03, 0.2205, 0.3978], ["O", "18f", 0.0372, 0.1977, 0.8859]], "relaxed_in": "r²SCAN+U (U = 1 eV on Np)", "before_relaxation": {"source": "a guess, made by putting other elements into another crystal's structure, and relaxing or resizing it with learned potentials", "space_group": "R-3", "cell": {"a": 9.758, "c": 9.205}, "sites": [["Yb", "18f", 0.0386, 0.2516, 0.6432], ["Np", "3a", 0, 0, 0], ["O", "18f", 0.0297, 0.2203, 0.3974], ["O", "18f", 0.0365, 0.1976, 0.8859]]}}, "values": {"formation_energy_eV_per_atom": -3.495, "energy_above_hull_meV_per_atom": 0, "band_gap_eV": 0.65, "gap_is_direct": false, "least_direct_gap_eV": 0.7, "density_g_per_cm3": 9.6, "volume_Å3_per_atom": 13.36, "magnetic_order": "ferromagnetic", "kind_of_order_is_decided_in_this_method": false, "net_moment_μB_per_formula_unit": 7.0, "band_gap_with_spin_orbit_eV": 0.54, "dimensions_of_bonding": 3, "is_polar": false, "nearest_neighbours_Å": {"Np–O": 2.06, "Yb–O": 2.17}, "neighbours": {"Yb": "7 O (6 at 2.17 to 2.33 and 1 at 2.67 Å)", "Np": "6 O at 2.06 Å [NpO₆ octahedron, angles 84 to 96°]", "O1": "4 Yb at 2.17 to 2.28 Å", "O2": "1 Np at 2.06 Å and 3 Yb (1 at 2.30, 1 at 2.33 and 1 at 2.67 Å)"}, "shortest_distances_of_other_pairs_Å": {"Yb–Yb": 3.49, "Yb–Np": 3.62}, "lowest_mixture_of_other_formulas": [{"formula": "Yb2O3", "space_group": "Ia-3", "share_of_atoms": 0.526, "formation_energy_eV_per_atom": -3.558, "structure_is_from": "the Materials Project"}, {"formula": "Yb2NpO6", "space_group": "P4_2/mnm", "share_of_atoms": 0.474, "formation_energy_eV_per_atom": -3.306, "structure_is_by_analogy": true}], "energy_above_that_mixture_meV_per_atom": -56}, "notes_on_the_results": {"notes": ["Through its 7 O, Yb shares edges with 8 Yb and 1 Np, and corners with 2 Yb and 1 Np. Through its 6 O, Np shares edges with 6 Yb, and corners with 6 Yb.", "The relaxed crystal is itself among the listed phases, one built by analogy with a form of Ho₆NpO₁₂.", "The magnetic order is undecided, since the lowest states are too close to rank with confidence.", "The gap depends on the order: in r²SCAN+U and on the same k-points, another state, with a net moment of 5.0 μB per formula unit, has a gap that is 0.06 eV wider.", "Occupations of the f shells' natural orbitals, out of 1 for each spin, with U = 1 eV on Np: Np, majority 1.00, 0.37 × 3, 0.14, 0.12 × 2 and minority 0.28, 0.26 × 2, 0.14, 0.11 × 2, 0.00. These 5f orbitals are found without spin–orbit coupling, which would mix them, so the real states are combinations of them.", "The electrons with a U may settle in several states, and this is the lowest that a search found in this cell.", "The band gap is indirect, from a point near k = (0.15, 0.32, 0.07) to the zone-boundary point k = (0, 1, 0.5). Both edges of the gap belong to the minority spin. The least direct gap within one spin lies at Γ. Here k is in the reciprocal axes of the conventional cell.", "Spin–orbit coupling changes the gap by at most a third, and on average narrows the direct gaps by under a third of the least one, so the bands are taken not to be inverted by it. Its band edges with spin–orbit coupling were looked for only at likely k-points, since a full search ended in a higher state. So its gap with that may be too wide."]}, "run_times": {"relaxation_and_ground_state": ["The learned potential PET-OMat, first guess at the structure, which DFT may not use (19 atoms): 11 s on 4 vCPUs (AMD EPYC).", "r²SCAN+U single point, 5 runs (19 atoms): from 21 s (100 k-points, light settings) to 65 s (54 k-points, spin-polarised) on 4 vCPUs (AMD EPYC), summing to 3.3 min.", "r²SCAN+U single point, 22 runs (spin-polarised): from 17 s (19 atoms, 100 k-points, light settings) to 9.2 min (19 atoms, 160 k-points) on 16 vCPUs, summing to 54 min.", "r²SCAN+U search for the lowest filling of the orbitals, 2 runs (19 atoms, 3×3×3 k-mesh, spin-polarised, light settings): 29 s to 3.3 min each on 4 vCPUs (AMD EPYC).", "r²SCAN+U relaxation (19 atoms, 100 k-points, spin-polarised, 8 steps): 3.6 min on 16 vCPUs (Intel Xeon).", "r²SCAN+U single point with band energies, 3 runs (19 atoms, spin-polarised): from 25 s (54 k-points, bands at 19 k-points) to 55 s (160 k-points, bands at 110 k-points) on 16 vCPUs (AMD EPYC), summing to 2.1 min.", "r²SCAN+U+SOC single point with band energies, 2 runs (19 atoms, 54 k-points): 3.0 min (bands at 19 k-points) and 23 min (with a search for the band edges over many further k-points) on 16 vCPUs.", "Together these used 23 vCPU-hours."]}}